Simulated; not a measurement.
{"formula": "La2Y3Pt2", "space_group": "C2/m", "property": "magnetic ground state among collinear orders", "method": {"name": "r²SCAN", "program": "dft", "known_error": "On metals with no moment on V to Ni or in an f shell in our tests, it told rightly whether a magnet has a net moment or is an antiferromagnet in 4 of 7, gave moments to 7 of 18 that have no magnetic order, and made weak magnets' moments several times too large. Its competing phases and elements may have used any of our builds. Put on one zero, their energies agreed within 0.13 meV per atom in nine of ten, but about one magnetic run in fifty ended in another state."}, "notes": ["The moments are spins alone, and a site's is that within a sphere whose radius is about 0.4 of its atom's shortest bond.", "A label such as Y1 counts that element's sites, in the structure's order.", "The values with spin–orbit coupling rest on a further run, with no atom moved and the spins started along c. All the others leave it out.", "The polarisation is averaged over about 0.1 eV."], "caution": "Some of these results are doubtful; see the notes after them.", "values": {"magnetic_order": "ferromagnetic", "kind_of_order_is_decided_in_this_method": false, "net_moment_μB_per_formula_unit": 1.17, "magnetisation_T": 0.068, "site_moments_μB": {"La": 0.13, "Y1": 0.09, "Y2": 0.03}, "spin_polarisation_at_fermi_level_percent": 29, "with_spin_orbit": {"net_spin_moment_μB_per_formula_unit": 1.2}, "without_it_on_the_same_k_points": {"net_spin_moment_μB_per_formula_unit": 1.17}, "list_of_orders": [{"order": "parallel spins", "energy_meV_per_magnetic_atom": 0}, {"order": "no moments", "energy_meV_per_magnetic_atom": 19.1}]}, "structure": {"cell": {"a": 12.738, "b": 3.801, "c": 9.323, "beta": 116.94}, "sites": [["La", "4i", 0.3327, 0, 0.1891], ["Y", "2a", 0, 0, 0], ["Y", "4i", 0.118, 0, 0.4311], ["Pt", "4i", 0.3311, 0, 0.7567]], "relaxed_in": "r²SCAN", "starting_structure": "a calculated one from the Alexandria database"}, "ground_state": {"method": "r²SCAN", "program": "dft", "energy_above_hull_meV_per_atom": 27}, "notes_on_the_results": {"notes": ["By their coarse meshes of k-points, the list's energies can be several meV off.", "The magnetic order is undecided, since a rougher run with opposed spins, which are slight within the atomic spheres, ended near or below parallel spins and wasn't followed up. The values are for the lowest of the other states. DFT often gives a metal weak moments that the real one lacks, so this one's may not be real.", "No state is clearly lower than this one, of those found from 11 collinear starts. The list's distances and energies, per magnetic atom, are from rougher runs with fewer k-points, on the structure relaxed from parallel spins. With the two compared states relaxed and with the full k-points, the best other state lies 16.6 meV per magnetic atom higher. Most of the moment lies outside the spheres of the atoms that count as magnetic, so these energies aren't couplings between those atoms' spins. One rougher run, whose opposed spins are slight within the atomic spheres, ended 3.3 meV per magnetic atom above parallel spins, and isn't counted among the other states. So parallel spins may lead by less or not at all. The atoms that count as magnetic here are all of the La and 1/3 of the Y."]}}